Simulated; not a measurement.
{"formula": "CsY(SeO4)2", "space_group": "P-3m1", "property": "point defect", "of": {"defect": "F on O's site", "site": ["O", "2d", "1/3", "2/3", 0.0866]}, "method": {"name": "HSE06 supercell at one k-point, with the atoms held where r²SCAN left them after a search in PBEsol, and corrected for its size", "program": "VASP 6.6.1, with our DFT code for the band gap and the permittivities, and pydefect 0.10.1 for the correction", "known_error": "Twenty donors' levels were 0.13 eV from measured ones on average, but the eight deeper than 0.1 eV were 0.3 off and the worst 1.2; it binds localised holes less deeply than our study in r²SCAN, by up to 2 eV in the widest gaps."}, "notes": ["Charges from +1 to −1 were calculated, in a supercell of 48 atoms whose images lie 10.3 Å apart. There, at one mean-value k-point, away from Γ, VASP relaxed twelve defect structures with PBEsol, and then, with r²SCAN, the best at each charge that the defect held. A relaxation stops, often at its first step in the second functional, once it is predicted to gain under 4 meV more in the first or 8 meV in the second, and that gain is counted. One that runs out of steps may have up to 50 meV left. The size correction (after Kumagai and Oba) uses a static permittivity of 5.4 to 6.9 by axis. Of two sites it is on the one that is lowest at a charge of +1, by 0.27 eV in PBEsol. Its other charges were started only there, and on another site its levels may differ.", "Only the nearest neighbours are listed, so longer bonds may be left out.", "The remaining notes are on the crystal's structure and ground state.", "The gap in r²SCAN is typically 20 to 30% too narrow, by our tests."], "caution": "Some of these results are doubtful; see the notes after them.", "values": {"host_band_gap_eV": 6.16, "stable_charges": [1, -1], "transition_levels": [{"charges": "+1/-1", "above_valence_band_eV": 2.99, "below_conduction_band_eV": 3.17}]}, "structure": {"cell": {"a": 5.701, "c": 8.629}, "sites": [["Cs", "1a", 0, 0, 0], ["Y", "1b", 0, 0, 0.5], ["Se", "2d", "1/3", "2/3", 0.2735], ["O", "2d", "1/3", "2/3", 0.0866], ["O", "6i", 0.1773, 0.8227, 0.3408]], "relaxed_in": "r²SCAN", "starting_structure": "a calculated one from the Open Quantum Materials Database"}, "ground_state": {"method": "r²SCAN", "program": "our DFT code", "energy_above_hull_meV_per_atom": 9, "magnetic_order": "none"}, "notes_on_the_results": {"notes": ["The perfect crystal gains by a distortion that a defect or a carrier set off in another calculation, so it is probably unstable at 0 K, and these numbers are for the undistorted form.", "VASP then ran HSE06 on three of the defect's structures and on the perfect cell, with the atoms held. Those are the states that were stable in r²SCAN or might become so, and the hybrid hasn't tested any other charge. The valence-band top is the perfect cell's highest level, moved by r²SCAN's step from its k-point to the true top, and the gap of 6.2 eV is HSE06's by our DFT code.", "As the Fermi level rises through the gap, the defect's charge goes from +1 to −1. (+1/−1) lies 2.99 eV above the valence-band top and 3.17 eV below the conduction-band bottom. It takes more than one electron at once (negative U), and there the charge 0 lies 0.11 eV higher.", "Counting from the valence-band top, the study from r²SCAN's energies, in the same gap, has (+1/0) unsettled at 2.27 eV; (0/−1) at 3.48 eV. That study's energy at a charge of 0 isn't plain r²SCAN's, whose self-interaction tends to spread a carrier. The trapped hole's energy is taken from its orbital, as calculated in the same structure without that carrier.", "At a charge of +1, it has 1 Se at 1.74 Å, where O had 1 Se at 1.61 Å. At a charge of −1, it has 1 Se at 2.41 Å and 2 Cs at 2.85 Å, where O had 1 Se at 1.61 Å, and lies 0.8 Å off the site, and one O atom has moved 0.9 Å away from the defect's site.", "At a charge of 0, HSE06 leaves a force of 0.7 eV/Å, net of any in the perfect cell, on an atom of a localised state that misses being stable by 0.11 eV, so that state might gain up to some tenths of an eV by relaxing. With self-interaction taken out, the study in r²SCAN traps a hole 3.48 eV from the valence-band top, at a charge of 0. Methods can differ by half an eV or more on such a carrier, even on one structure.", "At a charge of +1 at least one starting structure didn't settle, or rearranged the whole cell, and is left out.", "HSE06 often makes so wide a gap too narrow, by a few tenths of an eV or, in the widest, by over 2 eV, so levels may lie further from one edge or both than is given, and one just inside the true gap may be missed.", "The remaining notes are on the crystal's structure and ground state.", "The crystal lies 9 meV per atom above another structure of this formula, one from Alexandria in space group P-3."]}, "run_times": {"this_property": ["Our DFT code, r²SCAN single point (12 atoms, 48 k-points): 8 s on 4 vCPUs (Intel Xeon).", "Our DFT code, HSE06 single point with band energies (12 atoms, 36 k-points, bands at 2 k-points): 37 s on 16 vCPUs (Intel Xeon).", "Our DFT code, r²SCAN single point with band energies (12 atoms, 100 k-points, bands at 4 k-points): 11 s on 4 vCPUs (Intel Xeon).", "Our DFT code, r²SCAN DFPT Γ-point phonons, permittivity and Born charges with their ground state (12 atoms, 48 k-points, further k-points of its own for the field's response): 26 s on 16 vCPUs (Intel Xeon).", "pydefect, finite-size charge corrections, 18 runs: 2 to 3 s each on 4 vCPUs, summing to 44 s.", "Its runs, timed or not, include those on the perfect crystal, and the semilocal search for the defect's structures."]}}